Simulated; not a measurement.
{"formula": "SmYS2I2", "space_group": "Pmm2", "property": "relaxed structure and formation energy", "method": {"name": "r²SCAN+rVV10", "program": "our DFT code", "known_error": "On layered crystals in our tests, it missed measured formation enthalpies by 0.08 eV per atom and volumes by 1.9% on average. Its competing phases and elements may have used any of our builds. Put on one zero, their energies agreed within 0.13 meV per atom in nine of ten, but about one magnetic run in fifty ended in another state."}, "notes": ["The values with spin–orbit coupling rest on a further run, with no atom moved. All the others leave it out. In our tests on six compounds, our DFT code and VASP differed by 0.01 eV per atom on average in the coupling's effect on the formation energy.", "The hull is built from a list of measured and predicted phases of these elements, in the same method. Most of those were relaxed by a learned potential and then loosely by DFT, which in a few left the potential's cell as it was.", "A label such as S1 counts that element's sites, in the structure's order.", "Our list of phases has no other structure of this formula, so none was compared.", "Sm is calculated as trivalent, with its 4f electrons held in the core, so their moment and levels are left out. Its PAW file is pslibrary's, regenerated with an added f projector that was set by agreement with VASP.", "Holding 4f in the core leaves false steps in formation energy from one lanthanide to the next. The energy above the hull mostly cancels these steps. A frozen 4f shell overstates the lanthanides' contraction. In our r²SCAN tests against measured cells, insulators' volumes were typically 2% too large with Pr or Nd and 1 to 2% too small with Dy to Tm, against 0.5% too large with Y, La or Lu. Sm's empty 4f level may really lie below the conduction band, and narrow the gap.", "The gap in r²SCAN+rVV10 is usually too narrow, unless a real 4f level lies inside it.", "With spin–orbit coupling a gap in r²SCAN+rVV10 is usually too narrow, so it needn't be nearer the real one than the gap without.", "Its values with spin–orbit coupling are our DFT code's without it, plus the changes that VASP finds in r²SCAN, since our DFT code can't add it with our PAW files that hold 4f electrons in the core."], "values": {"formation_energy_eV_per_atom": -2.065, "energy_above_hull_meV_per_atom": 18, "band_gap_eV": 2.92, "gap_is_direct": false, "least_direct_gap_eV": 2.97, "density_g_per_cm3": 4.42, "volume_Å3_per_atom": 34.92, "magnetic_order_without_4f_moments": "none", "formation_energy_with_spin_orbit_eV_per_atom": -2.053, "band_gap_with_spin_orbit_eV": 2.78, "least_direct_gap_with_spin_orbit_eV": 2.78, "dimensions_of_bonding": 2, "is_polar": true, "nearest_neighbours_Å": {"Y–S": 2.73, "Sm–S": 2.75, "Y–I": 3.04, "Sm–I": 3.09}, "neighbours": {"Sm": "4 S (2 at 2.75 and 2 at 2.79 Å) and 2 I at 3.09 Å [SmS₄I₂ octahedron, angles 82 to 98°]", "Y": "4 S (2 at 2.73 and 2 at 2.74 Å) and 2 I at 3.04 Å [YS₄I₂ octahedron, angles 84 to 101°]", "S1": "2 Y at 2.74 Å and 2 Sm at 2.75 Å", "S2": "2 Y at 2.73 Å and 2 Sm at 2.79 Å", "I1": "2 Y at 3.04 Å (88° apart)", "I2": "2 Sm at 3.09 Å (86° apart)"}, "lowest_mixture_of_other_formulas": [{"formula": "SmYS3", "space_group": "Pnma", "share_of_atoms": 0.417, "formation_energy_eV_per_atom": -2.442, "structure_is_from": "Alexandria"}, {"formula": "SmI3", "space_group": "Cmcm", "share_of_atoms": 0.333, "formation_energy_eV_per_atom": -1.639, "structure_is_by_analogy": true}, {"formula": "YSI", "space_group": "Pmmn", "share_of_atoms": 0.25, "formation_energy_eV_per_atom": -2.079, "structure_is_by_analogy": true}], "energy_above_that_mixture_meV_per_atom": 18}, "structure": {"cell": {"a": 4.227, "b": 5.383, "c": 9.208}, "sites": [["Sm", "1a", 0, 0, 0], ["Y", "1d", 0.5, 0.5, 0.2493], ["S", "1b", 0, 0.5, 0.06], ["S", "1c", 0.5, 0, 0.1986], ["I", "1b", 0, 0.5, 0.4866], ["I", "1c", 0.5, 0, 0.7557]], "relaxed_in": "r²SCAN+rVV10", "before_relaxation": {"source": "a calculated one from the Open Quantum Materials Database", "space_group": "Pmm2", "cell": {"a": 4.248, "b": 5.433, "c": 9.61}, "sites": [["Sm", "1a", 0, 0, 0], ["Y", "1d", 0.5, 0.5, 0.2384], ["S", "1b", 0, 0.5, 0.0561], ["S", "1c", 0.5, 0, 0.1906], ["I", "1b", 0, 0.5, 0.4681], ["I", "1c", 0.5, 0, 0.7631]]}}, "notes_on_the_results": {"notes": ["DFT reaches this structure both by itself and after a learned potential has taken the relaxation's first steps. No distortion of lower symmetry was looked for, except any that an order of spins or orbitals brings, so the crystal may be unstable against one.", "Through its 4 S and 2 I, Sm shares edges with 2 Sm and 4 Y, and corners with 2 Sm (Sm–S–Sm 157°). Through its 4 S and 2 I, Y shares edges with 4 Sm and 2 Y, and corners with 2 Y (Y–S–Y 160°).", "The strongest bonds, judged by their lengths, form layers, and the shortest contact between those is I–I at 4.23 Å.", "The formation energy is relative to rhombohedral Sm, hcp Y (ferromagnetic in r²SCAN+rVV10, unlike the real metal; the moments lower that metal by about 40 meV per Y atom), orthorhombic S₈ and solid I₂.", "No moments survive from a start with parallel spins.", "The band gap is indirect, from a point near k = (0, 0.39, 0.5) to Γ. The least direct gap lies at Γ. Here k is in the reciprocal axes of the conventional cell.", "In VASP's r²SCAN, the gap with spin–orbit coupling is 2.82 eV, against 2.96 eV without it. Its band edges weren't searched for again with spin–orbit coupling, so its gap with that may be too wide."]}, "run_times": {"relaxation_and_ground_state": ["The learned potential PET-OMat, first guess at the structure, which DFT may not use (6 atoms): 11 s on 4 vCPUs (AMD EPYC).", "Our DFT code, r²SCAN+rVV10 single point, 2 runs (6 atoms, 48 k-points, spin-polarised): 21 to 25 s each on 4 vCPUs (Intel Xeon).", "Our DFT code, r²SCAN+rVV10 relaxation, 4 runs (6 atoms): from 15 s (48 k-points, 2 steps) to 31 s (48 k-points, 8 steps) on 4 vCPUs (Intel Xeon), summing to 87 s.", "Our DFT code, r²SCAN+rVV10 relaxation (6 atoms, 180 k-points, 2 steps): 9 s on 16 vCPUs (Intel Xeon).", "Our DFT code, r²SCAN+rVV10 single point with band energies, 3 runs (6 atoms, 48 k-points): from 13 s (bands at 10 k-points) to 18 s (bands at 86 k-points) on 4 vCPUs (Intel Xeon), summing to 48 s."]}}